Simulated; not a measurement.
{"property": "how strain changes a point defect's energies", "host": "B2 RuAl", "formula": "RuAl", "defect": "Al on a site of Ru", "symbol": "Al_Ru", "method": "Plane-wave PAW DFT, in a supercell of 128 sites with 6×6×6 k-points, Methfessel–Paxton smearing of 0.2 eV and the defect's own symmetry, at 0 K and without vibrations, dispersion or spin–orbit coupling. It started on that site and was rattled and relaxed, and no other site was searched. PBEsol relaxed the atoms to 0.005 eV/Å without strain, and to 0.01 at each strain of the series. r²SCAN and RPBE each moved the atoms again, without strain. Each method has its own lattice and elastic constants, and its cutoff's middle is 390 eV in PBEsol, 450 eV in r²SCAN and 390 eV in RPBE. Each relaxed cell was searched for lower electronic states of that symmetry. A strained one starts from the unstrained structure and magnetic order, so another form may come lower under strain. Dipoles come from the stress less the perfect supercell's, averaged over the defect's own symmetry.", "known_error": "On about 4×4×4 k-points the main method (PBEsol, or RPBE in Fe, Co and Ni) missed 63 measured volumes of solutes and vacancies in elemental metals by just over 25% of their mean size on average, with every clear sign right, which narrowly fails a mark that was set beforehand. It was worst in iron and for both vacancies that were checked, whose contractions came out about twice the measured ones. No compound was checked. The series' departures from straight lines depend on the k-mesh, and are unsure.", "definitions": "Strain and stress are positive in tension. The conventional cell's a lies along x and its b in the plane of x and y, and tensors are listed as xx, yy, zz, yz, xz and xy. The elastic dipole is minus the formation energy's slope in the strain, with the atoms' chemical potentials fixed. The relaxation volume is that energy's slope in the pressure, where 1 Å³ is 6.24 meV/GPa. It's the crystal's change of volume at a fixed number of sites. An atom's listed neighbours are only its nearest, and may leave out bonds that are over about a tenth longer. Under biaxial strain the crystal is a film on the named plane with a free face, and under uniaxial stress a bar along the named direction with free sides, both by linear elasticity.", "notes": [], "host_crystal": {"space_group": "Pm-3m", "a_b_c_Å": {"PBEsol": [2.976, 2.976, 2.976], "r²SCAN": [2.983, 2.983, 2.983], "RPBE": [3.021, 3.021, 3.021]}, "volume_per_atom_Å3": {"PBEsol": 13.18, "r²SCAN": 13.27, "RPBE": 13.79}, "bulk_modulus_GPa": {"PBEsol": 219, "r²SCAN": 221, "RPBE": 194}, "elastic_constants_in_PBEsol_GPa": {"C11": 337, "C12": 160, "C44": 136}}, "structure_in_PBEsol": {"point_group_within_0.04_Å": "m-3m", "in_words": "One Al has 8 Al at 2.71 Å and 6 Ru at 2.88 Å, and lies on a site of Ru, which in the perfect crystal has 8 neighbours at a mean 2.58 Å.", "nearest_atoms_Å": ["Al 0.00 0.00 0.00", "Al 1.56 1.56 1.56", "Al -1.56 1.56 1.56", "Al 1.56 1.56 -1.56", "Al -1.56 1.56 -1.56", "Al -1.56 -1.56 1.56", "Al 1.56 -1.56 1.56", "Al -1.56 -1.56 -1.56", "Al 1.56 -1.56 -1.56", "Ru 0.00 0.00 2.88", "Ru 2.88 0.00 0.00", "Ru -2.88 0.00 0.00", "Ru 0.00 0.00 -2.88", "Ru 0.00 2.88 0.00", "Ru 0.00 -2.88 0.00"]}, "Bader_charges_and_volumes_in_PBEsol": "Al +0.64 e and 11.7 Å³; the perfect host's Al +1.95 e and 5.3 Å³; the perfect host's Ru -1.95 e and 21.1 Å³", "elastic_dipole_eV": {"PBEsol": [4.4, 4.4, 4.4, 0.0, 0.0, 0.0], "r²SCAN": [4.3, 4.3, 4.3, 0.0, 0.0, 0.0], "RPBE": [4.0, 4.0, 4.0, 0.0, 0.0, 0.0]}, "relaxation_volume_Å3": {"PBEsol": 3.2, "r²SCAN": 3.1, "RPBE": 3.3}, "slopes_of_the_formation_energy": {"meV_per_%_of_biaxial_strain": {"(0 0 1)": {"PBEsol": -46, "r²SCAN": -46, "RPBE": -43}}, "meV_per_%_of_strain_under_uniaxial_stress": {"[1 0 0]": {"PBEsol": -16, "r²SCAN": -16, "RPBE": -14}}}, "agreement_of_the_methods": "Each of the defect's volumes and slopes has 3 methods. Of the 3 that aren't close to zero, they agree on every sign, and their range is a median 8% of the largest size.", "series_in_PBEsol": {"hydrostatic_pressure": {"volume_change_%": [-1.5, 0.0, 1.5], "pressure_GPa": [3.41, 0.0, -3.17], "defect": {"change_in_formation_energy_meV": [65, 0, -68], "mean_distance_from_Al_to_its_8_nearest_Al_Å": [2.694, 2.711, 2.728]}}, "biaxial_strain_on_(0 0 1)": {"strain_%": [-2.0, -1.0, 0.0, 1.0, 2.0], "stress_GPa": [-7.35, -3.56, 0.0, 3.35, 6.53], "volume_change_per_unit_strain": 1.05, "defect": {"change_in_formation_energy_meV": [59, 38, 0, -54, -118], "mean_distance_from_Al_to_its_8_nearest_Al_Å": [2.685, 2.698, 2.711, 2.723, 2.736]}}, "uniaxial_stress_along_[1 0 0]": {"strain_%": [-1.0, 0.0, 1.0], "stress_GPa": [-2.4, 0.0, 2.28], "volume_change_per_unit_strain": 0.36, "defect": {"change_in_formation_energy_meV": [12, 0, -19], "mean_distance_from_Al_to_its_8_nearest_Al_Å": [2.706, 2.711, 2.715]}}}, "run_times": ["PBEsol relaxation, in the DFT code (128 atoms): 19 s on 32 vCPUs (AMD EPYC).", "PBEsol relaxation and search for lower states of the perfect supercell, in the DFT code (128 atoms): 69 s on 32 vCPUs (AMD EPYC).", "PBEsol relaxation and search for lower states, in the DFT code (128 atoms): 201 s on 32 vCPUs (AMD EPYC).", "PBEsol relaxations and searches for lower states under strain of the perfect supercell, in the DFT code, 3 runs (128 atoms): 167 to 805 s each on 32 vCPUs (AMD EPYC).", "PBEsol relaxations and searches for lower states under strain, in the DFT code, 3 runs (128 atoms): 409 to 1,469 s each on 32 vCPUs (AMD EPYC).", "r²SCAN relaxation and search for lower states of the perfect supercell, in the DFT code (128 atoms): 114 s on 32 vCPUs (AMD EPYC).", "r²SCAN relaxation and search for lower states, in the DFT code (128 atoms): 449 s on 32 vCPUs (AMD EPYC).", "RPBE relaxation and search for lower states of the perfect supercell, in the DFT code (128 atoms): 80 s on 32 vCPUs (AMD EPYC).", "RPBE relaxation and search for lower states, in the DFT code (128 atoms): 304 s on 32 vCPUs (AMD EPYC)."]}